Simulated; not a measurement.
{"formula": "Cs2Pt3Se4", "space_group": "Fmmm", "property": "spin–orbit splittings at the band edges", "method": {"name": "r²SCAN with spin–orbit coupling", "program": "dft", "known_error": "In our tests on 11 semiconductors with no atom heavier than tellurium, r²SCAN's split-off energies were typically 5% under the measured ones (in Carrier and Wei, arXiv:cond-mat/0403409), while its gaps are usually too narrow, and its spin splittings have had only one test against measurement (Sakano et al., arXiv:1205.3005)."}, "notes": ["The bands, and so the gap, were made self-consistent with spin–orbit coupling, with no atom moved.", "The crystal has an inversion, which with time reversal keeps every level twofold, so no band's spins are split.", "Coordinates of k are in the reciprocal axes of the conventional cell.", "The remaining notes are on the crystal's structure and ground state.", "The gap in r²SCAN+rVV10 is typically 20 to 30% too narrow, by our tests."], "structure": {"cell": {"a": 6.613, "b": 11.379, "c": 13.627}, "sites": [["Cs", "8i", 0, 0, 0.3525], ["Pt", "4a", 0, 0, 0], ["Pt", "8e", 0.25, 0.25, 0], ["Se", "16m", 0, 0.1674, 0.1157]], "relaxed_in": "r²SCAN+rVV10", "starting_structure": "a calculated one from the Materials Project"}, "values": {"r²SCAN_gap_without_the_coupling_eV": 1.47, "r²SCAN_gap_with_the_coupling_eV": 1.45, "valence_top_at": "zone-boundary point k = (0, 1, 1)", "conduction_bottom_at": "near k = (0.42, 0, 1)", "valence_spin_splitting_meV": 0, "valence_spin_splitting_coefficient_α_eV_Å": 0, "conduction_spin_splitting_meV": 0, "conduction_spin_splitting_coefficient_α_eV_Å": 0}, "ground_state": {"method": "r²SCAN+rVV10", "program": "dft", "energy_above_hull_meV_per_atom": 0, "magnetic_order": "none"}, "notes_on_the_results": {"notes": ["Without the coupling, neither edge is a threefold level that lies clear of the other bands, so no split-off energy is given."]}, "run_times": {"this_property": ["r²SCAN single point, 2 runs (9 atoms): 9 s (32 k-points) and 20 s (189 k-points) on 4 vCPUs (AMD EPYC).", "r²SCAN single point with band energies, 3 runs (9 atoms, 32 k-points): from 14 s (bands at 32 k-points) to 22 s (bands at 74 k-points) on 4 vCPUs (AMD EPYC), summing to 51 s.", "r²SCAN+SOC single point with band energies (9 atoms, 32 k-points, with a search for the band edges over many further k-points): 13 s on 16 vCPUs (AMD EPYC).", "Together these used 8.8 vCPU-minutes."]}}